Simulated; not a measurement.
{"material": "amorphous Al₀.₅Ta₀.₅O₁.₄₅N₀.₃₆ on 4H-SiC", "family": "amorphous insulators on GaN and silicon carbide", "design": {"channel": "4H-SiC", "host": "Ta", "guest": "Al", "share": 0.5, "nitrogen": 0.2}, "what": "one periodic stack of amorphous Al₀.₅Ta₀.₅O₁.₄₅N₀.₃₆ and 4H-SiC(0001), with two interfaces", "formula": "Al19Ta19C120H24N16O64Si120", "method": "Quenched from the melt with the learned potential PET-MAD, and partly relaxed in r²SCAN with the channel's inner planes held. The barriers use this stack's line-up, HSE06 edges for the channel, and dielectric-dependent PBE0 edges for the vibrating glass. The channel is two mirrored halves, whose backs are capped with hydrogen and face each other across a gap.", "check_against_measurements": {"summary": "Barriers for holes were compared with 18 photoemission values from three groups, mostly of simple oxides on GaN. A change of insulator within one group's values was 0.63 eV off, against 1.03 eV for predicting no change, but among the metal oxides alone it was hardly better than predicting no change. Barriers for electrons failed the same check (1.6 eV off, no better than no change), and oxynitrides, the interface's own dipole and the other properties are unchecked.", "properties": {"barrier for holes": {"bar": "missed, with an error in a change of 0.63 eV, where 0.5 was allowed and predicting no change gives 1.03", "least_change_taken_as_resolved": "0.65 eV"}}, "failed": {"barrier for electrons": "an error in a change of 1.63 eV, against a bar of 0.50 and 1.60 for predicting no change"}}, "known_limit": "Against 12 measured cases on GaN and SiC, ten of this method's conduction edges were within about 0.8 eV, as often high as low. MgO's was about 3 eV too low, and that of an oxide of Al and Ti 1.5 eV too high. So a change in the barrier for electrons between insulators was no better than predicting none.", "caveats": ["By our own rule, a cell is partly crystallised if its cations' strongest Bragg peak is over half a perfect crystal's. Glassy ones have 0.15 to 0.4 of it, and some lie between.", "The hybrid's gaps of these glasses can miss those of real films by about 2 eV either way. Silica's is 9.9 eV against a measured 8.9 (Afanas'ev and Stesmans, 2000), and MgO's barriers on GaN are 2.3 eV for holes and 0.1 for electrons, against a measured 1.2 and 2.8 (Supardan and colleagues, 2019)."], "against_photoemission": "This very pair wasn't compared. In the check's Al₂O₃ on 4H-SiC, the insulator's conduction edge over the channel's valence edge is 0.82 eV below one group's measured value, and the barrier for holes is 0.71 eV above one group's measured value. In the check's Al₂Hf₂O₇ on 4H-SiC, the insulator's conduction edge over the channel's valence edge is 0.24 eV below one group's measured value, and the barrier for holes is 1.01 eV above one group's measured value. Nitrogen moves the valence edge, and this design may miss by another amount.", "quench_ps": 14.1, "partly_crystallised": false, "strongest_bragg_peak_of_the_cations": 0.328, "barriers_ev": {"electrons": 0.462, "holes": 1.167}, "r2scan_gap_at_one_k_point_ev": 2.17, "largest_force_left_ev_angstrom": 0.098, "structure_from_learned_potential": {"lattice_angstrom": [[9.228, 5.328, 0.0], [-9.228, 5.328, 0.0], [0.0, 0.0, 45.258]], "sites_fractional": [["Si", 0.002, 0.4988, 0.6051], ["Si", 0.1694, 0.8394, 0.6058], ["Si", 0.9981, 0.9986, 0.6067], ["Si", 0.1677, 0.3352, 0.6049], ["Si", 0.3401, 0.6663, 0.6061], ["Si", 0.3408, 0.1689, 0.6058], ["Si", 0.5019, 0.4982, 0.6051], ["Si", 0.6708, 0.8396, 0.606], ["Si", 0.5, 0.9965, 0.6054], ["Si", 0.6701, 0.338, 0.6061], ["Si", 0.8389, 0.6668, 0.6053], ["Si", 0.8405, 0.1697, 0.6057], ["C", 0.1713, 0.6699, 0.5935], ["C", 0.3362, 0.0013, 0.5912], ["C", 0.1688, 0.1659, 0.5934], ["C", 0.336, 0.5, 0.5911], ["C", 0.5017, 0.8326, 0.5911], ["C", 0.5037, 0.3342, 0.5909], ["C", 0.67, 0.6684, 0.593], ["C", 0.8373, 0.0027, 0.591], ["C", 0.6691, 0.1676, 0.5935], ["C", 0.8363, 0.5004, 0.5909], ["C", 0.0022, 0.8356, 0.5916], ["C", 0.003, 0.3347, 0.5905], ["Si", 0.1677, 0.6675, 0.5506], ["Si", 0.3337, 0.0001, 0.5498], ["Si", 0.1667, 0.1661, 0.5506], ["Si", 0.3338, 0.5002, 0.5498], ["Si", 0.5001, 0.833, 0.5498], ["Si", 0.5006, 0.3334, 0.5497], ["Si", 0.6672, 0.667, 0.5505], ["Si", 0.8342, 0.0004, 0.5499], ["Si", 0.667, 0.1669, 0.5506], ["Si", 0.8335, 0.4998, 0.5497], ["Si", 0.0003, 0.8339, 0.55], ["Si", 0.0002, 0.3334, 0.5495], ["C", 0.1667, 0.5, 0.5361], ["C", 0.3333, 0.8333, 0.5361], ["C", 0.1667, 1.0, 0.5361], ["C", 0.3333, 0.3333, 0.5361], ["C", 0.5, 0.6667, 0.5361], ["C", 0.5, 0.1667, 0.5361], ["C", 0.6667, 0.5, 0.5361], ["C", 0.8333, 0.8333, 0.5361], ["C", 0.6667, 1.0, 0.5361], ["C", 0.8333, 0.3333, 0.5361], ["C", 0.0, 0.6667, 0.5361], ["C", 0.0, 0.1667, 0.5361], ["Si", 0.1667, 0.5, 0.4942], ["Si", 0.3333, 0.8333, 0.4942], ["Si", 0.1667, 1.0, 0.4942], ["Si", 0.3333, 0.3333, 0.4942], ["Si", 0.5, 0.6667, 0.4942], ["Si", 0.5, 0.1667, 0.4942], ["Si", 0.6667, 0.5, 0.4942], ["Si", 0.8333, 0.8333, 0.4942], ["Si", 0.6667, 1.0, 0.4942], ["Si", 0.8333, 0.3333, 0.4942], ["Si", 0.0, 0.6667, 0.4942], ["Si", 0.0, 0.1667, 0.4942], ["C", 0.1667, 0.6667, 0.4803], ["C", 0.3333, 0.0, 0.4803], ["C", 0.1667, 0.1667, 0.4803], ["C", 0.3333, 0.5, 0.4803], ["C", 0.5, 0.8333, 0.4803], ["C", 0.5, 0.3333, 0.4803], ["C", 0.6667, 0.6667, 0.4803], ["C", 0.8333, 0.0, 0.4803], ["C", 0.6667, 0.1667, 0.4803], ["C", 0.8333, 0.5, 0.4803], ["C", 0.0, 0.8333, 0.4803], ["C", 0.0, 0.3333, 0.4803], ["Si", 0.1667, 0.6667, 0.4386], ["Si", 0.3333, 0.0, 0.4386], ["Si", 0.1667, 0.1667, 0.4386], ["Si", 0.3333, 0.5, 0.4386], ["Si", 0.5, 0.8333, 0.4386], ["Si", 0.5, 0.3333, 0.4386], ["Si", 0.6667, 0.6667, 0.4386], ["Si", 0.8333, 0.0, 0.4386], ["Si", 0.6667, 0.1667, 0.4386], ["Si", 0.8333, 0.5, 0.4386], ["Si", 0.0, 0.8333, 0.4386], ["Si", 0.0, 0.3333, 0.4386], ["C", 1.0, 0.5, 0.4248], ["C", 0.1667, 0.8333, 0.4248], ["C", 0.0, 0.0, 0.4248], ["C", 0.1667, 0.3333, 0.4248], ["C", 0.3333, 0.6667, 0.4248], ["C", 0.3333, 0.1667, 0.4248], ["C", 0.5, 0.5, 0.4248], ["C", 0.6667, 0.8333, 0.4248], ["C", 0.5, 1.0, 0.4248], ["C", 0.6667, 0.3333, 0.4248], ["C", 0.8333, 0.6667, 0.4248], ["C", 0.8333, 0.1667, 0.4248], ["Si", 1.0, 0.5, 0.383], ["Si", 0.1667, 0.8333, 0.383], ["Si", 0.0, 0.0, 0.383], ["Si", 0.1667, 0.3333, 0.383], ["Si", 0.3333, 0.6667, 0.383], ["Si", 0.3333, 0.1667, 0.383], ["Si", 0.5, 0.5, 0.383], ["Si", 0.6667, 0.8333, 0.383], ["Si", 0.5, 1.0, 0.383], ["Si", 0.6667, 0.3333, 0.383], ["Si", 0.8333, 0.6667, 0.383], ["Si", 0.8333, 0.1667, 0.383], ["C", 0.1667, 0.6667, 0.369], ["C", 0.3333, 0.0, 0.369], ["C", 0.1667, 0.1667, 0.369], ["C", 0.3333, 0.5, 0.369], ["C", 0.5, 0.8333, 0.369], ["C", 0.5, 0.3333, 0.369], ["C", 0.6667, 0.6667, 0.369], ["C", 0.8333, 0.0, 0.369], ["C", 0.6667, 0.1667, 0.369], ["C", 0.8333, 0.5, 0.369], ["C", 0.0, 0.8333, 0.369], ["C", 0.0, 0.3333, 0.369], ["H", 0.1667, 0.6667, 0.3454], ["H", 0.3333, 0.0, 0.3454], ["H", 0.1667, 0.1667, 0.3454], ["H", 0.3333, 0.5, 0.3454], ["H", 0.5, 0.8333, 0.3454], ["H", 0.5, 0.3333, 0.3454], ["H", 0.6667, 0.6667, 0.3454], ["H", 0.8333, 0.0, 0.3454], ["H", 0.6667, 0.1667, 0.3454], ["H", 0.8333, 0.5, 0.3454], ["H", 0.0, 0.8333, 0.3454], ["H", 0.0, 0.3333, 0.3454], ["Si", 0.9976, 0.5064, 0.0011], ["Si", 0.1665, 0.839, 0.004], ["Si", 0.9995, 0.0094, 0.0015], ["Si", 0.17, 0.3417, 0.9995], ["Si", 0.3301, 0.6731, 0.0022], ["Si", 0.3273, 0.1661, 0.9973], ["Si", 0.4984, 0.5083, 0.997], ["Si", 0.6655, 0.8376, 0.0025], ["Si", 0.4973, 0.0073, 0.9987], ["Si", 0.6614, 0.3354, 0.9978], ["Si", 0.83, 0.6729, 0.9999], ["Si", 0.8283, 0.1683, 0.9988], ["C", 0.1637, 0.6699, 0.0158], ["C", 0.334, 0.0059, 0.0144], ["C", 0.1669, 0.1738, 0.0137], ["C", 0.3332, 0.5062, 0.0136], ["C", 0.4983, 0.8402, 0.0134], ["C", 0.4952, 0.3374, 0.0113], ["C", 0.6637, 0.6689, 0.014], ["C", 0.8322, 0.0054, 0.0149], ["C", 0.6644, 0.1705, 0.013], ["C", 0.8289, 0.5035, 0.0131], ["C", 0.9975, 0.8393, 0.0142], ["C", 0.9986, 0.3369, 0.0118], ["Si", 0.1661, 0.6667, 0.0568], ["Si", 0.3345, 0.0021, 0.0559], ["Si", 0.1674, 0.1684, 0.0555], ["Si", 0.3336, 0.5004, 0.0555], ["Si", 0.4997, 0.8351, 0.0558], ["Si", 0.4989, 0.3342, 0.0542], ["Si", 0.6659, 0.666, 0.0557], ["Si", 0.8334, 0.0012, 0.0562], ["Si", 0.666, 0.1672, 0.0551], ["Si", 0.8318, 0.5002, 0.0553], ["Si", 0.999, 0.8343, 0.0561], ["Si", 0.9996, 0.3335, 0.0551], ["C", 0.1667, 0.5, 0.0694], ["C", 0.3333, 0.8333, 0.0694], ["C", 0.1667, 1.0, 0.0694], ["C", 0.3333, 0.3333, 0.0694], ["C", 0.5, 0.6667, 0.0694], ["C", 0.5, 0.1667, 0.0694], ["C", 0.6667, 0.5, 0.0694], ["C", 0.8333, 0.8333, 0.0694], ["C", 0.6667, 1.0, 0.0694], ["C", 0.8333, 0.3333, 0.0694], ["C", 0.0, 0.6667, 0.0694], ["C", 0.0, 0.1667, 0.0694], ["Si", 0.1667, 0.5, 0.1113], ["Si", 0.3333, 0.8333, 0.1113], ["Si", 0.1667, 1.0, 0.1113], ["Si", 0.3333, 0.3333, 0.1113], ["Si", 0.5, 0.6667, 0.1113], ["Si", 0.5, 0.1667, 0.1113], ["Si", 0.6667, 0.5, 0.1113], ["Si", 0.8333, 0.8333, 0.1113], ["Si", 0.6667, 1.0, 0.1113], ["Si", 0.8333, 0.3333, 0.1113], ["Si", 0.0, 0.6667, 0.1113], ["Si", 0.0, 0.1667, 0.1113], ["C", 0.1667, 0.6667, 0.1252], ["C", 0.3333, 0.0, 0.1252], ["C", 0.1667, 0.1667, 0.1252], ["C", 0.3333, 0.5, 0.1252], ["C", 0.5, 0.8333, 0.1252], ["C", 0.5, 0.3333, 0.1252], ["C", 0.6667, 0.6667, 0.1252], ["C", 0.8333, 0.0, 0.1252], ["C", 0.6667, 0.1667, 0.1252], ["C", 0.8333, 0.5, 0.1252], ["C", 0.0, 0.8333, 0.1252], ["C", 0.0, 0.3333, 0.1252], ["Si", 0.1667, 0.6667, 0.1669], ["Si", 0.3333, 0.0, 0.1669], ["Si", 0.1667, 0.1667, 0.1669], ["Si", 0.3333, 0.5, 0.1669], ["Si", 0.5, 0.8333, 0.1669], ["Si", 0.5, 0.3333, 0.1669], ["Si", 0.6667, 0.6667, 0.1669], ["Si", 0.8333, 0.0, 0.1669], ["Si", 0.6667, 0.1667, 0.1669], ["Si", 0.8333, 0.5, 0.1669], ["Si", 0.0, 0.8333, 0.1669], ["Si", 0.0, 0.3333, 0.1669], ["C", 1.0, 0.5, 0.1807], ["C", 0.1667, 0.8333, 0.1807], ["C", 0.0, 0.0, 0.1807], ["C", 0.1667, 0.3333, 0.1807], ["C", 0.3333, 0.6667, 0.1807], ["C", 0.3333, 0.1667, 0.1807], ["C", 0.5, 0.5, 0.1807], ["C", 0.6667, 0.8333, 0.1807], ["C", 0.5, 1.0, 0.1807], ["C", 0.6667, 0.3333, 0.1807], ["C", 0.8333, 0.6667, 0.1807], ["C", 0.8333, 0.1667, 0.1807], ["Si", 1.0, 0.5, 0.2225], ["Si", 0.1667, 0.8333, 0.2225], ["Si", 0.0, 0.0, 0.2225], ["Si", 0.1667, 0.3333, 0.2225], ["Si", 0.3333, 0.6667, 0.2225], ["Si", 0.3333, 0.1667, 0.2225], ["Si", 0.5, 0.5, 0.2225], ["Si", 0.6667, 0.8333, 0.2225], ["Si", 0.5, 1.0, 0.2225], ["Si", 0.6667, 0.3333, 0.2225], ["Si", 0.8333, 0.6667, 0.2225], ["Si", 0.8333, 0.1667, 0.2225], ["C", 0.1667, 0.6667, 0.2365], ["C", 0.3333, 0.0, 0.2365], ["C", 0.1667, 0.1667, 0.2365], ["C", 0.3333, 0.5, 0.2365], ["C", 0.5, 0.8333, 0.2365], ["C", 0.5, 0.3333, 0.2365], ["C", 0.6667, 0.6667, 0.2365], ["C", 0.8333, 0.0, 0.2365], ["C", 0.6667, 0.1667, 0.2365], ["C", 0.8333, 0.5, 0.2365], ["C", 0.0, 0.8333, 0.2365], ["C", 0.0, 0.3333, 0.2365], ["H", 0.1667, 0.6667, 0.2601], ["H", 0.3333, 0.0, 0.2601], ["H", 0.1667, 0.1667, 0.2601], ["H", 0.3333, 0.5, 0.2601], ["H", 0.5, 0.8333, 0.2601], ["H", 0.5, 0.3333, 0.2601], ["H", 0.6667, 0.6667, 0.2601], ["H", 0.8333, 0.0, 0.2601], ["H", 0.6667, 0.1667, 0.2601], ["H", 0.8333, 0.5, 0.2601], ["H", 0.0, 0.8333, 0.2601], ["H", 0.0, 0.3333, 0.2601], ["O", 0.376, 0.3689, 0.6872], ["O", 0.932, 0.2192, 0.8678], ["Al", 0.8533, 0.5045, 0.6639], ["O", 0.317, 0.6752, 0.9656], ["Ta", 0.6723, 0.6913, 0.9345], ["O", 0.8294, 0.8139, 0.6904], ["O", 0.3384, 0.3207, 0.7989], ["Al", 0.4531, 0.0267, 0.791], ["O", 0.6747, 0.3635, 0.6422], ["O", 0.8389, 0.0574, 0.7487], ["Ta", 0.337, 0.5625, 0.9368], ["N", 0.1758, 0.9704, 0.6962], ["O", 0.0404, 0.1603, 0.7986], ["O", 0.9845, 0.6663, 0.6875], ["Ta", 0.5184, 0.8005, 0.8753], ["O", 0.6318, 0.4644, 0.7906], ["O", 0.8382, 0.6842, 0.8468], ["O", 0.1915, 0.4469, 0.6898], ["N", 0.1008, 0.6473, 0.8498], ["Al", 0.263, 0.721, 0.8256], ["Al", 0.8075, 0.4073, 0.7194], ["O", 0.3519, 0.9229, 0.825], ["O", 0.6839, 0.5818, 0.9042], ["O", 0.6553, 0.3214, 0.9622], ["Ta", 0.6409, 0.6489, 0.7759], ["O", 0.5513, 0.2009, 0.8547], ["Al", 0.6119, 0.3562, 0.8258], ["O", 0.1091, 0.1684, 0.9098], ["O", 0.1734, 0.7683, 0.7473], ["Ta", 0.5203, 0.8263, 0.6713], ["O", 0.1678, 0.8348, 0.9677], ["O", 0.3615, 0.6571, 0.6426], ["O", 0.6776, 0.9799, 0.6929], ["N", 0.2482, 0.2173, 0.7428], ["Ta", 0.4428, 0.2966, 0.7687], ["O", 0.4667, 0.6027, 0.7968], ["O", 0.2443, 0.0872, 0.8652], ["Al", 0.827, 0.9999, 0.9478], ["O", 0.3833, 0.6641, 0.8462], ["N", 0.6741, 0.8684, 0.6427], ["Ta", 0.3803, 0.4707, 0.8282], ["O", 0.4305, 0.0844, 0.9112], ["O", 0.6816, 0.8478, 0.9665], ["N", 0.2004, 0.6048, 0.7936], ["Al", 0.1625, 0.1772, 0.9463], ["O", 0.5097, 0.6567, 0.6887], ["Al", 0.0131, 0.3376, 0.6695], ["N", 0.204, 0.5389, 0.9066], ["O", 0.3676, 0.1724, 0.6416], ["Ta", 0.0049, 0.8336, 0.6731], ["O", 0.8673, 0.1768, 0.6415], ["Ta", 0.1577, 0.5744, 0.755], ["Ta", 0.0443, 0.1497, 0.7606], ["Al", 0.9275, 0.5935, 0.833], ["O", 0.0539, 0.9454, 0.7554], ["O", 0.6667, 0.7679, 0.8592], ["O", 0.7976, 0.8867, 0.9181], ["Ta", 0.9984, 0.6803, 0.9438], ["O", 0.373, 0.0776, 0.7597], ["O", 0.815, 0.1458, 0.9626], ["Al", 0.5971, 0.1835, 0.9359], ["O", 0.483, 0.1812, 0.6896], ["N", 0.4993, 0.468, 0.7414], ["O", 0.0986, 0.3481, 0.7477], ["Ta", 0.3817, 0.0384, 0.8679], ["N", 0.5315, 0.4578, 0.8463], ["O", 0.4841, 0.4758, 0.641], ["N", 0.6962, 0.4821, 0.6935], ["O", 0.9627, 0.9881, 0.8512], ["Al", 0.8255, 0.8395, 0.8339], ["O", 0.3276, 0.5905, 0.7383], ["Al", 0.836, 0.0172, 0.6644], ["O", 0.2121, 0.3395, 0.8507], ["Ta", 0.3488, 0.0118, 0.6724], ["O", 0.1695, 0.8679, 0.6419], ["O", 0.3812, 0.8696, 0.6903], ["O", 0.9966, 0.0345, 0.9644], ["O", 0.6247, 0.0031, 0.8681], ["O", 0.0063, 0.5331, 0.965], ["Al", 0.334, 0.4815, 0.662], ["O", 0.9896, 0.4828, 0.6408], ["Al", 0.521, 0.3446, 0.6686], ["O", 0.945, 0.5256, 0.7458], ["Al", 0.3045, 0.9814, 0.9421], ["N", 0.296, 0.135, 0.96], ["O", 0.1682, 0.3519, 0.6408], ["Al", 0.6757, 0.6033, 0.8669], ["N", 0.502, 0.5415, 0.9591], ["Ta", 0.9824, 0.7297, 0.7592], ["O", 0.5243, 0.2125, 0.7997], ["O", 0.961, 0.6801, 0.7981], ["Al", 0.2229, 0.0289, 0.7353], ["Al", 0.6909, 0.9217, 0.7706], ["O", 0.7922, 0.4058, 0.8401], ["O", 0.483, 0.0176, 0.9614], ["Ta", 0.752, 0.2197, 0.8686], ["Ta", 0.1489, 0.6677, 0.89], ["O", 0.8891, 0.3848, 0.6875], ["O", 0.6175, 0.7657, 0.7461], ["N", 0.7621, 0.8289, 0.7967], ["N", 0.7312, 0.2442, 0.9063], ["O", 0.9414, 0.1641, 0.6919], ["N", 0.8357, 0.6865, 0.9609], ["O", 0.8629, 0.663, 0.641], ["N", 0.5023, 0.7068, 0.913], ["O", 0.1652, 0.8326, 0.9175], ["N", 0.7937, 0.6654, 0.744], ["Ta", 0.2971, 0.4083, 0.7231], ["Ta", 0.6677, 0.63, 0.7106], ["O", 0.4762, 0.9719, 0.6413], ["O", 0.9547, 0.5892, 0.907], ["O", 0.1909, 0.348, 0.9619], ["O", 0.725, 0.2325, 0.7323], ["Ta", 0.0778, 0.1651, 0.8689], ["Al", 0.7914, 0.1306, 0.7165], ["O", 0.9764, 0.9824, 0.6435], ["O", 0.5707, 0.9684, 0.7836], ["O", 0.3491, 0.8402, 0.8807]]}, "structure_after_r2scan": {"lattice_angstrom": [[9.228, 5.328, 0.0], [-9.228, 5.328, 0.0], [0.0, 0.0, 45.258]], "sites_fractional": [["Si", 0.0015, 0.4964, 0.605], ["Si", 0.169, 0.8368, 0.6055], ["Si", 0.9974, 0.9954, 0.6068], ["Si", 0.1674, 0.3333, 0.6052], ["Si", 0.3392, 0.6635, 0.6061], ["Si", 0.3407, 0.1665, 0.6058], ["Si", 0.5009, 0.4951, 0.6053], ["Si", 0.67, 0.8366, 0.6058], ["Si", 0.4992, 0.9936, 0.6054], ["Si", 0.6697, 0.3354, 0.6058], ["Si", 0.8383, 0.6638, 0.6053], ["Si", 0.8402, 0.1677, 0.6055], ["C", 0.1708, 0.6676, 0.5936], ["C", 0.3359, 0.9992, 0.5913], ["C", 0.1685, 0.164, 0.5939], ["C", 0.3354, 0.4977, 0.5913], ["C", 0.501, 0.8302, 0.5911], ["C", 0.5032, 0.332, 0.591], ["C", 0.6693, 0.6656, 0.5932], ["C", 0.8369, 0.0005, 0.5911], ["C", 0.6685, 0.1651, 0.5936], ["C", 0.836, 0.4981, 0.5908], ["C", 0.0016, 0.833, 0.5917], ["C", 0.0029, 0.3328, 0.5906], ["Si", 0.1677, 0.6671, 0.5506], ["Si", 0.3337, 0.9999, 0.5499], ["Si", 0.1666, 0.1658, 0.5507], ["Si", 0.3337, 0.4998, 0.5499], ["Si", 0.4999, 0.8325, 0.5499], ["Si", 0.5006, 0.333, 0.5498], ["Si", 0.6671, 0.6664, 0.5506], ["Si", 0.8342, 0.0001, 0.5499], ["Si", 0.6669, 0.1664, 0.5506], ["Si", 0.8334, 0.4994, 0.5497], ["Si", 0.0001, 0.8335, 0.55], ["Si", 0.0003, 0.333, 0.5496], ["C", 0.1667, 0.5, 0.5361], ["C", 0.3333, 0.8333, 0.5361], ["C", 0.1667, 1.0, 0.5361], ["C", 0.3333, 0.3333, 0.5361], ["C", 0.5, 0.6667, 0.5361], ["C", 0.5, 0.1667, 0.5361], ["C", 0.6667, 0.5, 0.5361], ["C", 0.8333, 0.8333, 0.5361], ["C", 0.6667, 1.0, 0.5361], ["C", 0.8333, 0.3333, 0.5361], ["C", 0.0, 0.6667, 0.5361], ["C", 0.0, 0.1667, 0.5361], ["Si", 0.1667, 0.5, 0.4942], ["Si", 0.3333, 0.8333, 0.4942], ["Si", 0.1667, 1.0, 0.4942], ["Si", 0.3333, 0.3333, 0.4942], ["Si", 0.5, 0.6667, 0.4942], ["Si", 0.5, 0.1667, 0.4942], ["Si", 0.6667, 0.5, 0.4942], ["Si", 0.8333, 0.8333, 0.4942], ["Si", 0.6667, 1.0, 0.4942], ["Si", 0.8333, 0.3333, 0.4942], ["Si", 0.0, 0.6667, 0.4942], ["Si", 0.0, 0.1667, 0.4942], ["C", 0.1667, 0.6667, 0.4803], ["C", 0.3333, 0.0, 0.4803], ["C", 0.1667, 0.1667, 0.4803], ["C", 0.3333, 0.5, 0.4803], ["C", 0.5, 0.8333, 0.4803], ["C", 0.5, 0.3333, 0.4803], ["C", 0.6667, 0.6667, 0.4803], ["C", 0.8333, 0.0, 0.4803], ["C", 0.6667, 0.1667, 0.4803], ["C", 0.8333, 0.5, 0.4803], ["C", 0.0, 0.8333, 0.4803], ["C", 0.0, 0.3333, 0.4803], ["Si", 0.1667, 0.6667, 0.4386], ["Si", 0.3333, 0.0, 0.4386], ["Si", 0.1667, 0.1667, 0.4386], ["Si", 0.3333, 0.5, 0.4386], ["Si", 0.5, 0.8333, 0.4386], ["Si", 0.5, 0.3333, 0.4386], ["Si", 0.6667, 0.6667, 0.4386], ["Si", 0.8333, 0.0, 0.4386], ["Si", 0.6667, 0.1667, 0.4386], ["Si", 0.8333, 0.5, 0.4386], ["Si", 0.0, 0.8333, 0.4386], ["Si", 0.0, 0.3333, 0.4386], ["C", 1.0, 0.5, 0.4248], ["C", 0.1667, 0.8333, 0.4248], ["C", 0.0, 0.0, 0.4248], ["C", 0.1667, 0.3333, 0.4248], ["C", 0.3333, 0.6667, 0.4248], ["C", 0.3333, 0.1667, 0.4248], ["C", 0.5, 0.5, 0.4248], ["C", 0.6667, 0.8333, 0.4248], ["C", 0.5, 1.0, 0.4248], ["C", 0.6667, 0.3333, 0.4248], ["C", 0.8333, 0.6667, 0.4248], ["C", 0.8333, 0.1667, 0.4248], ["Si", 1.0, 0.5, 0.383], ["Si", 0.1667, 0.8333, 0.383], ["Si", 0.0, 0.0, 0.383], ["Si", 0.1667, 0.3333, 0.383], ["Si", 0.3333, 0.6667, 0.383], ["Si", 0.3333, 0.1667, 0.383], ["Si", 0.5, 0.5, 0.383], ["Si", 0.6667, 0.8333, 0.383], ["Si", 0.5, 1.0, 0.383], ["Si", 0.6667, 0.3333, 0.383], ["Si", 0.8333, 0.6667, 0.383], ["Si", 0.8333, 0.1667, 0.383], ["C", 0.1667, 0.6667, 0.369], ["C", 0.3333, 0.0, 0.369], ["C", 0.1667, 0.1667, 0.369], ["C", 0.3333, 0.5, 0.369], ["C", 0.5, 0.8333, 0.369], ["C", 0.5, 0.3333, 0.369], ["C", 0.6667, 0.6667, 0.369], ["C", 0.8333, 0.0, 0.369], ["C", 0.6667, 0.1667, 0.369], ["C", 0.8333, 0.5, 0.369], ["C", 0.0, 0.8333, 0.369], ["C", 0.0, 0.3333, 0.369], ["H", 0.1667, 0.6667, 0.3454], ["H", 0.3333, 0.0, 0.3454], ["H", 0.1667, 0.1667, 0.3454], ["H", 0.3333, 0.5, 0.3454], ["H", 0.5, 0.8333, 0.3454], ["H", 0.5, 0.3333, 0.3454], ["H", 0.6667, 0.6667, 0.3454], ["H", 0.8333, 0.0, 0.3454], ["H", 0.6667, 0.1667, 0.3454], ["H", 0.8333, 0.5, 0.3454], ["H", 0.0, 0.8333, 0.3454], ["H", 0.0, 0.3333, 0.3454], ["Si", 0.9966, 0.5025, 0.0012], ["Si", 0.1654, 0.8347, 0.0037], ["Si", 0.9977, 0.005, 0.0015], ["Si", 0.1689, 0.3369, 0.9995], ["Si", 0.3289, 0.6687, 0.0018], ["Si", 0.3262, 0.161, 0.9971], ["Si", 0.498, 0.5044, 0.9972], ["Si", 0.6642, 0.8333, 0.0022], ["Si", 0.4962, 0.0025, 0.9988], ["Si", 0.6602, 0.3303, 0.9974], ["Si", 0.8293, 0.6688, 0.9997], ["Si", 0.8268, 0.1638, 0.9988], ["C", 0.1631, 0.6664, 0.0157], ["C", 0.3327, 0.0015, 0.0144], ["C", 0.1658, 0.1697, 0.0137], ["C", 0.3319, 0.5024, 0.0136], ["C", 0.4972, 0.8359, 0.0133], ["C", 0.4946, 0.3332, 0.0112], ["C", 0.6635, 0.666, 0.0141], ["C", 0.8308, 0.0014, 0.0149], ["C", 0.6635, 0.1667, 0.013], ["C", 0.8275, 0.4992, 0.013], ["C", 0.997, 0.836, 0.0141], ["C", 0.9977, 0.3332, 0.0118], ["Si", 0.1661, 0.6662, 0.0566], ["Si", 0.3342, 0.0013, 0.0558], ["Si", 0.1672, 0.1676, 0.0555], ["Si", 0.3333, 0.4998, 0.0555], ["Si", 0.4994, 0.8343, 0.0556], ["Si", 0.4987, 0.3333, 0.0541], ["Si", 0.666, 0.6655, 0.0556], ["Si", 0.8331, 0.0005, 0.0561], ["Si", 0.6658, 0.1664, 0.055], ["Si", 0.8313, 0.4994, 0.0552], ["Si", 0.9989, 0.8338, 0.0559], ["Si", 0.9994, 0.3328, 0.055], ["C", 0.1667, 0.5, 0.0694], ["C", 0.3333, 0.8333, 0.0694], ["C", 0.1667, 1.0, 0.0694], ["C", 0.3333, 0.3333, 0.0694], ["C", 0.5, 0.6667, 0.0694], ["C", 0.5, 0.1667, 0.0694], ["C", 0.6667, 0.5, 0.0694], ["C", 0.8333, 0.8333, 0.0694], ["C", 0.6667, 1.0, 0.0694], ["C", 0.8333, 0.3333, 0.0694], ["C", 0.0, 0.6667, 0.0694], ["C", 0.0, 0.1667, 0.0694], ["Si", 0.1667, 0.5, 0.1113], ["Si", 0.3333, 0.8333, 0.1113], ["Si", 0.1667, 1.0, 0.1113], ["Si", 0.3333, 0.3333, 0.1113], ["Si", 0.5, 0.6667, 0.1113], ["Si", 0.5, 0.1667, 0.1113], ["Si", 0.6667, 0.5, 0.1113], ["Si", 0.8333, 0.8333, 0.1113], ["Si", 0.6667, 1.0, 0.1113], ["Si", 0.8333, 0.3333, 0.1113], ["Si", 0.0, 0.6667, 0.1113], ["Si", 0.0, 0.1667, 0.1113], ["C", 0.1667, 0.6667, 0.1252], ["C", 0.3333, 0.0, 0.1252], ["C", 0.1667, 0.1667, 0.1252], ["C", 0.3333, 0.5, 0.1252], ["C", 0.5, 0.8333, 0.1252], ["C", 0.5, 0.3333, 0.1252], ["C", 0.6667, 0.6667, 0.1252], ["C", 0.8333, 0.0, 0.1252], ["C", 0.6667, 0.1667, 0.1252], ["C", 0.8333, 0.5, 0.1252], ["C", 0.0, 0.8333, 0.1252], ["C", 0.0, 0.3333, 0.1252], ["Si", 0.1667, 0.6667, 0.1669], ["Si", 0.3333, 0.0, 0.1669], ["Si", 0.1667, 0.1667, 0.1669], ["Si", 0.3333, 0.5, 0.1669], ["Si", 0.5, 0.8333, 0.1669], ["Si", 0.5, 0.3333, 0.1669], ["Si", 0.6667, 0.6667, 0.1669], ["Si", 0.8333, 0.0, 0.1669], ["Si", 0.6667, 0.1667, 0.1669], ["Si", 0.8333, 0.5, 0.1669], ["Si", 0.0, 0.8333, 0.1669], ["Si", 0.0, 0.3333, 0.1669], ["C", 1.0, 0.5, 0.1807], ["C", 0.1667, 0.8333, 0.1807], ["C", 0.0, 0.0, 0.1807], ["C", 0.1667, 0.3333, 0.1807], ["C", 0.3333, 0.6667, 0.1807], ["C", 0.3333, 0.1667, 0.1807], ["C", 0.5, 0.5, 0.1807], ["C", 0.6667, 0.8333, 0.1807], ["C", 0.5, 1.0, 0.1807], ["C", 0.6667, 0.3333, 0.1807], ["C", 0.8333, 0.6667, 0.1807], ["C", 0.8333, 0.1667, 0.1807], ["Si", 1.0, 0.5, 0.2225], ["Si", 0.1667, 0.8333, 0.2225], ["Si", 0.0, 0.0, 0.2225], ["Si", 0.1667, 0.3333, 0.2225], ["Si", 0.3333, 0.6667, 0.2225], ["Si", 0.3333, 0.1667, 0.2225], ["Si", 0.5, 0.5, 0.2225], ["Si", 0.6667, 0.8333, 0.2225], ["Si", 0.5, 1.0, 0.2225], ["Si", 0.6667, 0.3333, 0.2225], ["Si", 0.8333, 0.6667, 0.2225], ["Si", 0.8333, 0.1667, 0.2225], ["C", 0.1667, 0.6667, 0.2365], ["C", 0.3333, 0.0, 0.2365], ["C", 0.1667, 0.1667, 0.2365], ["C", 0.3333, 0.5, 0.2365], ["C", 0.5, 0.8333, 0.2365], ["C", 0.5, 0.3333, 0.2365], ["C", 0.6667, 0.6667, 0.2365], ["C", 0.8333, 0.0, 0.2365], ["C", 0.6667, 0.1667, 0.2365], ["C", 0.8333, 0.5, 0.2365], ["C", 0.0, 0.8333, 0.2365], ["C", 0.0, 0.3333, 0.2365], ["H", 0.1667, 0.6667, 0.2601], ["H", 0.3333, 0.0, 0.2601], ["H", 0.1667, 0.1667, 0.2601], ["H", 0.3333, 0.5, 0.2601], ["H", 0.5, 0.8333, 0.2601], ["H", 0.5, 0.3333, 0.2601], ["H", 0.6667, 0.6667, 0.2601], ["H", 0.8333, 0.0, 0.2601], ["H", 0.6667, 0.1667, 0.2601], ["H", 0.8333, 0.5, 0.2601], ["H", 0.0, 0.8333, 0.2601], ["H", 0.0, 0.3333, 0.2601], ["O", 0.3732, 0.3565, 0.6873], ["O", 0.9249, 0.1922, 0.8682], ["Al", 0.8522, 0.4956, 0.6635], ["O", 0.3147, 0.668, 0.9653], ["Ta", 0.6699, 0.6827, 0.9338], ["O", 0.8262, 0.7954, 0.6914], ["O", 0.335, 0.2913, 0.8], ["Al", 0.4484, 0.0011, 0.7909], ["O", 0.6742, 0.3591, 0.642], ["O", 0.8335, 0.0338, 0.7487], ["Ta", 0.3329, 0.5488, 0.9374], ["N", 0.1743, 0.9576, 0.6962], ["O", 0.0339, 0.1323, 0.7991], ["O", 0.985, 0.6559, 0.6871], ["Ta", 0.5145, 0.779, 0.8743], ["O", 0.6264, 0.4388, 0.7906], ["O", 0.8335, 0.6588, 0.8472], ["O", 0.1897, 0.4359, 0.691], ["N", 0.0973, 0.6257, 0.8501], ["Al", 0.2576, 0.6952, 0.8252], ["Al", 0.801, 0.3887, 0.7187], ["O", 0.348, 0.8988, 0.8252], ["O", 0.6843, 0.5691, 0.9048], ["O", 0.6524, 0.3121, 0.9619], ["Ta", 0.6382, 0.6239, 0.776], ["O", 0.5466, 0.1771, 0.8546], ["Al", 0.6069, 0.3313, 0.8253], ["O", 0.1085, 0.1518, 0.9095], ["O", 0.1697, 0.7461, 0.747], ["Ta", 0.5189, 0.8177, 0.671], ["O", 0.1654, 0.8271, 0.9674], ["O", 0.3613, 0.6531, 0.6428], ["O", 0.6782, 0.9669, 0.6931], ["N", 0.2447, 0.1922, 0.7435], ["Ta", 0.4387, 0.2697, 0.7685], ["O", 0.4622, 0.5767, 0.7975], ["O", 0.2399, 0.0646, 0.8648], ["Al", 0.8235, 0.993, 0.9477], ["O", 0.3767, 0.6416, 0.8464], ["N", 0.6735, 0.8644, 0.6426], ["Ta", 0.3756, 0.4419, 0.8278], ["O", 0.4276, 0.0696, 0.911], ["O", 0.6794, 0.8411, 0.9663], ["N", 0.1908, 0.5787, 0.7935], ["Al", 0.1601, 0.1675, 0.9461], ["O", 0.5059, 0.6447, 0.6883], ["Al", 0.0131, 0.3299, 0.6692], ["N", 0.1971, 0.5211, 0.9077], ["O", 0.37, 0.1687, 0.6418], ["Ta", 0.0038, 0.8227, 0.6728], ["O", 0.8682, 0.1737, 0.6414], ["Ta", 0.1543, 0.5524, 0.7546], ["Ta", 0.0387, 0.1238, 0.761], ["Al", 0.9236, 0.5695, 0.833], ["O", 0.0471, 0.9204, 0.7555], ["O", 0.661, 0.7421, 0.8591], ["O", 0.7957, 0.8784, 0.9181], ["Ta", 0.9965, 0.6726, 0.9434], ["O", 0.3658, 0.0485, 0.7601], ["O", 0.8122, 0.1385, 0.9627], ["Al", 0.5948, 0.1729, 0.9357], ["O", 0.4823, 0.1721, 0.6896], ["N", 0.492, 0.4412, 0.7422], ["O", 0.093, 0.3221, 0.7482], ["Ta", 0.3772, 0.0159, 0.8676], ["N", 0.5264, 0.4306, 0.847], ["O", 0.4811, 0.4692, 0.6412], ["N", 0.6931, 0.4691, 0.6937], ["O", 0.9576, 0.9624, 0.8516], ["Al", 0.8211, 0.8141, 0.834], ["O", 0.3254, 0.5651, 0.7399], ["Al", 0.8348, 0.0136, 0.6633], ["O", 0.2047, 0.3169, 0.8508], ["Ta", 0.3484, 0.0034, 0.6722], ["O", 0.1696, 0.864, 0.642], ["O", 0.3837, 0.8636, 0.6907], ["O", 0.9936, 0.0291, 0.9645], ["O", 0.6208, 0.9816, 0.8676], ["O", 0.0041, 0.5273, 0.9651], ["Al", 0.3347, 0.4777, 0.663], ["O", 0.9886, 0.4783, 0.6407], ["Al", 0.5163, 0.3325, 0.6674], ["O", 0.9415, 0.5033, 0.7453], ["Al", 0.302, 0.9726, 0.9416], ["N", 0.2936, 0.1263, 0.96], ["O", 0.1677, 0.3506, 0.6413], ["Al", 0.6709, 0.5784, 0.8671], ["N", 0.5025, 0.5359, 0.9595], ["Ta", 0.9764, 0.7029, 0.7591], ["O", 0.5233, 0.1869, 0.7995], ["O", 0.9531, 0.6547, 0.7982], ["Al", 0.2166, 0.0017, 0.7358], ["Al", 0.6863, 0.8968, 0.7703], ["O", 0.7883, 0.3813, 0.8398], ["O", 0.4816, 0.0102, 0.9616], ["Ta", 0.7479, 0.1988, 0.8683], ["Ta", 0.146, 0.6516, 0.8901], ["O", 0.8861, 0.3732, 0.687], ["O", 0.6137, 0.7405, 0.7461], ["N", 0.7547, 0.8043, 0.7969], ["N", 0.7257, 0.2254, 0.9059], ["O", 0.9413, 0.1534, 0.6918], ["N", 0.8356, 0.6809, 0.9608], ["O", 0.8626, 0.6577, 0.641], ["N", 0.4985, 0.689, 0.9126], ["O", 0.1624, 0.8224, 0.9168], ["N", 0.7877, 0.6399, 0.7443], ["Ta", 0.2919, 0.3836, 0.7236], ["Ta", 0.667, 0.6186, 0.71], ["O", 0.4749, 0.9651, 0.6415], ["O", 0.953, 0.5771, 0.9071], ["O", 0.1914, 0.3398, 0.962], ["O", 0.7243, 0.2157, 0.7325], ["Ta", 0.0725, 0.1416, 0.8686], ["Al", 0.7921, 0.1147, 0.7169], ["O", 0.9729, 0.9744, 0.6438], ["O", 0.565, 0.9414, 0.7835], ["O", 0.3467, 0.8204, 0.8816]]}, "definitions": "The barrier for holes is the channel's valence edge less the insulator's, and that for electrons is the insulator's conduction edge less the channel's. By our own rule, the glass's valence edge passes over one filled level for every 20 anions, which in oxides usually puts it 0.2 to 0.7 eV under the highest, and with nitrogen can put it further. Its conduction edge passes over up to as many empty levels that are spread over fewer than ten atoms.", "run_times": ["r²SCAN and HSE06 on the channel's crystal (8 atoms): 8 s on 16 vCPUs (Intel Xeon).", "melt, quench and vibrations of the glass with PET-MAD, 6 runs (107 atoms): 2,196 to 2,547 s each on 4 vCPUs (AMD EPYC).", "r²SCAN relaxation of the glass in the DFT code, 6 runs (107 atoms): 166 to 390 s each on 16 vCPUs (AMD EPYC, Intel Xeon).", "levels of the glass in the DFT code, once with HSE06 and twice with dielectric-dependent PBE0, 6 runs (107 atoms): 155 to 775 s each on 16 vCPUs (AMD EPYC, Intel Xeon).", "melt and quench of the insulator on the channel with PET-MAD, 10 runs (286 atoms): 1,105 to 1,803 s each on 16 vCPUs (AMD EPYC).", "r²SCAN relaxation of the stack in the DFT code, 10 runs (382 atoms): 246 to 665 s each on 16 vCPUs (Intel Xeon)."]}